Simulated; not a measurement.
{"what": "The passage of one Sn atom through monolayer 1H-MoS₂ with two neighbouring empty S columns.", "series": ["Metals through monolayer 1H-MoS₂ with two neighbouring empty S columns (the metal changes)", "Sn through openings in monolayer 1H-MoS₂ (the opening changes)"], "method": "Plane-wave PAW DFT in our DFT code, with a smooth cutoff about 450 eV, Gaussian smearing of 0.01 eV, a dipole correction and a search for lower electronic states at each minimum and top. Structures, and every value that names no other method, are from r²SCAN+rVV10 on Γ alone, at its own lattice constant. The values of HSE06+rVV10, rev-vdW-DF2, RPBE are single points at those structures, and not their own minima or saddles. HSE06's rVV10 has our DFT code's own fitted damping. RPBE has no dispersion. Each value under energies includes the change that r²SCAN+rVV10 gave on a Γ-centred 3×3 k-mesh. The periodic cell is neutral, with one guest, and the sheet free-standing, with no substrate, metal film or field. Energies are static, with no zero-point or thermal terms, and with collinear spin and no spin–orbit coupling.", "search": "The learned potential PET-MAD-S 1.6 proposed the structures: it dropped the atom on up to ten spots of each face (or of one, where they're alike) and put it at 16 random places in the sheet, all within 3.0 Å of the defect's middle, and relaxed 9 ways through, of which 3 had their minima relaxed in DFT. The minima and tops given here were then relaxed in r²SCAN+rVV10, with every atom free and the cell fixed, the tops by a climbing elastic band. The atom was also dropped into the widest channel in r²SCAN+rVV10 itself. The path is the lowest over all those hops, which may be joined through copies by symmetry. Hops that looked far lower than the highest weren't climbed. No path was tried on which the atom stays behind in place of one of the sheet's, so a lower route may exist.", "lab_check": "The barriers are unchecked, as we found no measured one for a metal's passage through a known opening. Against related measurements, mostly on supported sheets or bulk crystals, r²SCAN+rVV10 missed two of our marks. Taking a top under the free atom's energy plus 0.3 eV as passable, it gave 4 of 5 reported outcomes (3 of them inferred with DFT's help), but not the only one that was blocked, Au at bilayer silica. For K on graphene it gave a binding 46% (0.46 eV) stronger, and a height just over 7% lower, than those on graphite, against marks of 25% and 7%. It met our marks on 6 bond lengths in graphene's holes (1.2% off on average; 4 are EXAFS fits of N-doped carbon powders) and on adatoms' sites and magnetism (5 of 6 right, but not Co's site).", "known_errors": "The search can miss a lower path or minimum. A second one, with other random starts and twice the effort, moved 5 of 58 random cases' barriers by over 0.1 eV: one down by 0.4 eV (53%), and four up by 8 to 14%. Another learned potential led DFT to a barrier over 0.1 eV lower in 2 of 27 (by 4 to 5%), and to such a deeper minimum in 1 of 28 (by 7% of its binding). Cells about twice as large moved 10 barriers by 0.05 eV on average (1.5% of their mean, but 45% of the smallest), and their binding energies by up to 7%, though the cases that depend most on the k-mesh weren't among them. In 4 cases VASP, on the same structures, differed by up to 0.02 eV in the barrier (at most 8%) and up to 0.13 eV in the binding energy (29% of that one).", "definitions": "A minimum counts if the guest has pulled none of the sheet's atoms from its place and lies within 3.8 Å of the defect's axis, or else only where no other was found. A landing is the lowest such one that an atom dropped from that side relaxed into, which can lie within the sheet, or at which the proposed paths stopped at over 2.1 Å from the middle on that side, if the way from there has the same top. A barrier is the path's top over that landing, so it leaves out the energy to get away again afterwards. The binding energy is the free atom's and the empty sheet's, less that of the deepest minimum that counts, which needn't lie on the path. A height is over the sheet's middle plane, as that lies about the atom. The solid metal is β-Sn.", "empty_sheet": {"cell": "Mo27S50", "unstrained_lattice_constant_A": 3.172, "faces_are_alike": true, "widest_straight_channel_radius_to_the_nuclei_A": 1.66, "cell_moment_muB": {"r²SCAN+rVV10": 0.0, "HSE06+rVV10": 0.0, "rev-vdW-DF2": 0.0, "RPBE": 0.0}, "highest_filled_and_lowest_empty_level_from_the_upper_vacuum_eV": {"r²SCAN+rVV10": [-6.01, -5.29], "HSE06+rVV10": [-6.29, -5.13]}, "about": "This is the lowest form that was found from starts near the plain cut. One whose atoms have hopped to other sites could be lower.", "largest_move_as_the_opening_relaxed_A": 0.32}, "free_atom_moment_muB": {"r²SCAN+rVV10": 2.0, "HSE06+rVV10": 2.0, "rev-vdW-DF2": 2.0, "RPBE": 2.0}, "energies": {"barrier_from_above_eV": {"r²SCAN+rVV10": 2.46, "HSE06+rVV10": 1.84, "rev-vdW-DF2": 2.6, "RPBE": 2.96}, "binding_energy_eV": {"r²SCAN+rVV10": 3.6, "HSE06+rVV10": 3.99, "rev-vdW-DF2": 3.54, "RPBE": 2.71}, "top_over_the_free_atom_eV": {"r²SCAN+rVV10": -1.13, "HSE06+rVV10": -2.15, "rev-vdW-DF2": -0.94, "RPBE": 0.25}, "deepest_minimum_over_the_solid_metal_eV": {"r²SCAN+rVV10": -0.21}, "top_over_the_solid_metal_eV": {"r²SCAN+rVV10": 2.26}, "deepest_minimum_over_an_adatom_on_the_perfect_sheet_eV": {"r²SCAN+rVV10": -2.41, "HSE06+rVV10": -2.84, "rev-vdW-DF2": -2.33, "RPBE": -2.08}, "top_over_an_adatom_on_the_perfect_sheet_eV": {"r²SCAN+rVV10": 0.05, "HSE06+rVV10": -0.99, "rev-vdW-DF2": 0.27, "RPBE": 0.88}}, "agreement": {"barrier_from_above": "The 4 functionals span 1.12 eV (46% of r²SCAN+rVV10's value), and agree on the sign.", "binding_energy": "The 4 functionals span 1.28 eV (36% of r²SCAN+rVV10's value), and agree on the sign.", "top_over_the_free_atom": "The 4 functionals span 2.40 eV (212% of r²SCAN+rVV10's value), and differ in sign."}, "rates": {"about": "log₁₀ of the passages a second of an atom at the upper landing, by Arrhenius's law with an assumed, and not calculated, attempt frequency of 10¹³ per second. It leaves out getting away on the far side, and the atom's leaving by easier ways.", "at_100_C": {"r²SCAN+rVV10": -20.2, "HSE06+rVV10": -11.9, "rev-vdW-DF2": -22.1, "RPBE": -27.0, "spread_in_decades": 15.1}, "at_400_C": {"r²SCAN+rVV10": -5.4, "HSE06+rVV10": -0.8, "rev-vdW-DF2": -6.5, "RPBE": -9.2, "spread_in_decades": 8.4}}, "landing_from_above": {"height_A": 2.37, "nearest_neighbours_A": {"S": [2.84, 2.88], "Mo": [2.9, 2.92]}, "guest_hirshfeld_moment_muB": 0.0, "guest_bader_charge_e": 0.53, "largest_move_of_a_sheet_atom_A": 0.34, "cell_moment_muB": {"r²SCAN+rVV10": 0.0, "HSE06+rVV10": 0.0, "rev-vdW-DF2": 0.0, "RPBE": 0.0}, "highest_filled_and_lowest_empty_level_from_the_upper_vacuum_eV": {"r²SCAN+rVV10": [-5.8, -5.16], "HSE06+rVV10": [-6.11, -5.04]}}, "top_of_the_path": {"height_A": -0.04, "nearest_neighbours_A": {"Mo": [2.51, 2.54, 2.57]}, "guest_hirshfeld_moment_muB": 0.0, "guest_bader_charge_e": 0.01, "sheet_bonds_opened": ["Mo–Mo from 2.82 to 4.74 Å"], "sheet_bonds_made": ["Mo–S from 3.94 to 2.47 Å", "Mo–S from 3.94 to 2.46 Å"], "largest_move_of_a_sheet_atom_A": 1.62, "cell_moment_muB": {"r²SCAN+rVV10": 0.0, "HSE06+rVV10": 0.0, "rev-vdW-DF2": 0.0, "RPBE": 0.0}, "highest_filled_and_lowest_empty_level_from_the_upper_vacuum_eV": {"r²SCAN+rVV10": [-5.77, -4.81], "HSE06+rVV10": [-6.05, -4.63]}, "energy_of_bending_the_sheet_alone_eV": 3.98}, "lower_minimum_with_an_atom_of_the_sheet_out_of_its_place": {"under_the_deepest_that_counts_eV": 0.37, "height_A": 2.38, "from_the_axis_A": 0.9, "nearest_neighbours_A": {"S": [2.72], "Mo": [2.89, 2.98]}, "sheet_bonds_opened": ["Mo–S from 2.38 to 3.59 Å", "Mo–S from 2.53 to 4.84 Å"], "sheet_bonds_made": ["Mo–S from 3.59 to 2.37 Å", "Mo–S from 4.73 to 2.48 Å"]}, "path": {"about": "From above to below, in r²SCAN+rVV10, without the finer mesh. Energies count from the landing from above, and the images' include the smearing's entropy.", "steps": [{"minimum_eV": 0.0, "height_A": 2.37, "nearest_neighbours_A": {"S": [2.84, 2.88], "Mo": [2.9, 2.92]}}, {"hop": "climbed", "top_eV": 2.45, "images_height_A": [2.37, 2.29, 1.72, 0.96, -0.04, -0.92, -1.76, -2.23, -2.37], "images_eV": [0.0, 1.16, 1.81, 2.3, 2.45, 2.33, 1.78, 1.2, 0.0], "images_cell_moment_muB": [0, 0, 0, 0, 0, 0, 0, 0, 0]}, {"minimum_eV": 0.0, "height_A": -2.37, "nearest_neighbours_A": {"S": [2.84, 2.88], "Mo": [2.9, 2.92]}}], "crosses_this_far_from_the_axis_A": 0.9, "higher_paths_tops_eV": [2.71, 3.14]}, "structures": {"about": "Cartesian positions in Å, from r²SCAN+rVV10, of the guest and of 24 of the sheet's atoms about its way.", "cell": [[14.276, 8.242, 0.0], [-14.276, 8.242, 0.0], [0.0, 0.0, 17.0]], "empty": ["Mo 3.91 -3.18 0.00", "Mo 2.15 -0.56 0.00", "S 3.81 -1.35 1.55", "S 3.81 -1.35 -1.55", "S -3.83 1.38 1.56", "S -3.83 1.38 -1.55", "Mo -0.66 -0.38 0.00", "Mo -2.22 2.19 0.00", "S -2.34 4.01 -1.55", "Mo 0.59 2.14 0.00", "S 2.14 1.23 1.56", "S 2.14 1.23 -1.56", "S 0.73 3.98 1.55", "S 0.73 3.98 -1.55", "Mo 3.86 2.23 0.00", "Mo -2.27 -3.11 0.00", "S -0.71 -4.01 1.56", "S -0.72 -4.01 -1.55", "Mo 0.79 -3.02 0.00", "S 2.30 -4.04 1.55", "S 2.30 -4.03 -1.55", "Mo -3.82 -0.41 0.00", "S -2.11 -1.22 1.58", "S -2.11 -1.22 -1.58"], "landing_from_above": ["Sn 0.50 -0.86 2.38", "Mo 3.95 -3.20 0.01", "Mo 2.24 -0.63 0.05", "S 3.91 -1.39 1.58", "S 3.84 -1.38 -1.53", "S -3.89 1.38 1.53", "S -3.87 1.40 -1.59", "Mo -0.83 -0.09 -0.07", "Mo -2.27 2.19 -0.02", "S -2.34 4.02 -1.55", "Mo 0.61 2.14 0.08", "S 2.24 1.26 1.62", "S 2.11 1.21 -1.49", "S 0.74 4.00 1.60", "S 0.74 3.95 -1.50", "Mo 3.88 2.23 0.02", "Mo -2.29 -3.10 -0.02", "S -0.70 -3.97 1.53", "S -0.69 -3.99 -1.55", "Mo 0.90 -3.03 0.01", "S 2.35 -4.06 1.57", "S 2.35 -4.06 -1.55", "Mo -3.91 -0.42 -0.04", "S -2.23 -1.20 1.52", "S -2.21 -1.23 -1.58"], "top_of_the_path": ["Sn 0.06 -0.90 -0.05", "Mo 4.02 -3.24 0.00", "Mo 2.58 -0.60 0.00", "S 4.03 -1.44 1.61", "S 4.03 -1.44 -1.61", "S -3.74 1.36 1.54", "S -3.74 1.36 -1.54", "Mo -2.03 0.48 0.00", "Mo -2.37 2.78 0.00", "S -2.34 4.34 -1.68", "Mo 0.60 2.20 0.00", "S 2.25 1.27 1.53", "S 2.25 1.27 -1.53", "S 0.73 3.98 1.54", "S 0.73 3.99 -1.54", "Mo 3.91 2.22 0.00", "Mo -2.29 -3.20 0.00", "S -0.68 -4.07 1.55", "S -0.68 -4.08 -1.55", "Mo 1.01 -3.29 -0.01", "S 2.47 -4.14 1.60", "S 2.47 -4.15 -1.60", "Mo -4.25 -0.65 0.00", "S -2.47 -1.34 1.57", "S -2.48 -1.34 -1.58"]}, "run_times": ["relaxation with r²SCAN+rVV10 in our DFT code (3 atoms): 6 s on 8 vCPUs (AMD EPYC).", "starting structures, relaxed by the learned potential PET-MAD-S 1.6 (77 atoms): 58 s on 4 vCPUs (AMD EPYC).", "r²SCAN+rVV10 relaxations in our DFT code, with searches for lower electronic states, 25 runs (77 to 78 atoms): 103 to 491 s each on 16 vCPUs (AMD EPYC, Intel Xeon).", "a search for resting places and paths, by the learned potential PET-MAD-S 1.6 (78 atoms): 1,164 s on 8 vCPUs (AMD EPYC).", "r²SCAN+rVV10 climbing elastic band in our DFT code, with a search for lower electronic states at its top, 6 runs (78 atoms): 353 to 1,846 s each on 16 vCPUs (AMD EPYC, Intel Xeon).", "single points in our DFT code, with searches for lower electronic states, by r²SCAN+rVV10, rev-vdW-DF2, RPBE, 4 runs (1 to 78 atoms): 136 to 3,530 s each on 16 vCPUs (AMD EPYC, Intel Xeon).", "HSE06+rVV10 single point in our DFT code, started from r²SCAN+rVV10's, with searches for lower electronic states, 2 runs (78 atoms): 3,129 to 4,219 s each on 16 vCPUs (Intel Xeon).", "single points in our DFT code, with searches for lower electronic states, by r²SCAN+rVV10 (77 atoms): 1,854 s on 16 vCPUs (Intel Xeon).", "HSE06+rVV10 single point in our DFT code, started from r²SCAN+rVV10's, with searches for lower electronic states, 2 runs (1 to 77 atoms): 23 to 68 s each on one H200.", "r²SCAN+rVV10 relaxation of the solid metal in our DFT code (2 atoms): 20 s on 8 vCPUs (AMD EPYC)."]}